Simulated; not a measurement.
{"formula": "LaPt2Al3", "space_group": "C2/m", "property": "orbital make-up of the electronic states", "method": {"name": "r²SCAN, with Löwdin's projections of the states", "program": "our DFT code", "known_error": "In our tests on 61 crystals, our DFT code and VASP agreed within 0.05 eV on a centre and 1 point on a share nine times in ten, but another choice of orbitals often changes a share by 10 to 60% of itself, and typically moves a centre by 0.1 eV, or by 0.3 for an early metal's d and 0.7 for a metal's p."}, "notes": ["Our DFT code projects the states on free atoms' orbitals, made orthogonal by Löwdin's method, and our own script averages over energy, so counts and shares are approximate.", "A shell's centre is the mean energy of the middle 80% of its filled states, over all its element's atoms, and its marks are the means around their 10% and 90% points. Its count includes its share of the bonds, so a formally empty shell has one too.", "Energies are from the Fermi level, and states are counted down to −12 eV, or −17 for La 5d and Al 3p. A shell may have gaps between its marks, so its centre is a mean and needn't be a level. Weight in a distant band can pull a mark far out, and the centre too.", "Densities of states are of both spins, and are converged to about 5%, except beside narrow peaks and in dips. Those at the Fermi level are averaged over about 0.1 eV, so beside a steep edge they take in its tail.", "The rest of the states lies in shells that aren't named, such as most elements' outer s, or in no orbital, as between the atoms. Most metals' empty p shells aren't projected on, so their neighbours' counts and shares take in part of that weight.", "The d shell of La is wide enough to take in part of the neighbours' states, so its weight in the filled states and at the Fermi level can be too high.", "The f shell of La is empty in the free atom, so its count is mixed in from other states, and its weight in the filled states and at the Fermi level depends much on the projection.", "These states are calculated without spin–orbit coupling, which would split Pt 5d."], "caution": "The crystal's structure or ground state is in some doubt; see the notes after the results.", "values": {"filled_shells": {"La 5d": {"electrons_per_atom": 2.1, "centre_eV": -2.63, "lower_mark_eV": -6.3, "upper_mark_eV": -0.3}, "La 4f": {"electrons_per_atom": 0.2, "centre_eV": -2.06, "lower_mark_eV": -4.8, "upper_mark_eV": -0.2}, "Pt 5d": {"electrons_per_atom": 9.0, "centre_eV": -3.99, "lower_mark_eV": -5.7, "upper_mark_eV": -2.5}, "Al 3p": {"electrons_per_atom": 2.1, "centre_eV": -3.56, "lower_mark_eV": -7.6, "upper_mark_eV": -0.6}}, "states_at_the_fermi_level_per_eV_per_atom": 0.45, "mean_states_per_eV_per_atom_in_ranges_from_the_fermi_level": {"−1.5 to 0 eV": 0.48, "−0.3 to 0 eV": 0.46, "0 to 0.3 eV": 0.43, "0 to 1.5 eV": 0.37}, "shares_at_the_fermi_level_percent": {"Al 3p": 41, "La 5d": 26, "Pt 5d": 15, "La 4f": 3, "the rest": 16}, "states_at_the_fermi_level_per_eV_per_atom_of_its_element": {"La 5d": 0.7, "La 4f": 0.085, "Pt 5d": 0.2, "Al 3p": 0.37}}, "structure": {"cell": {"a": 16.635, "b": 4.224, "c": 10.184, "beta": 107.74}, "sites": [["La", "2a", 0, 0, 0], ["La", "4i", 0.1568, 0, 0.7073], ["Pt", "4i", 0.1969, 0, 0.1278], ["Pt", "4i", 0.3605, 0, 0.5512], ["Pt", "4i", 0.4776, 0, 0.2238], ["Al", "2d", 0, 0.5, 0.5], ["Al", "4i", 0.0449, 0, 0.3602], ["Al", "4i", 0.2152, 0, 0.3934], ["Al", "4i", 0.326, 0, 0.033], ["Al", "4i", 0.3671, 0, 0.7949]], "relaxed_in": "r²SCAN", "starting_structure": "a calculated one from the Alexandria database"}, "ground_state": {"method": "r²SCAN", "program": "our DFT code", "energy_above_hull_meV_per_atom": 20, "magnetic_order": "none"}, "notes_on_the_results": {"notes": ["Within 1.5 eV of the Fermi level the density of states, per eV and atom and averaged over about 0.1 eV, is highest (0.57) at −1.00 eV. It stays above half of that from −2.43 to +0.97 eV, which reaches beyond those 1.5 eV. Within 1.5 eV of the Fermi level it is lowest (0.27) at +1.40 eV.", "The remaining notes are on the crystal's structure and ground state.", "Only estimates put some other structures of this formula higher, so one may still be lower. They rest partly on a stored DFT result in our DFT code's r²SCAN+rVV10, shifted by a fit to the scale of our DFT code's r²SCAN, and partly on a structure that a learned potential relaxed, and DFT didn't."]}, "run_times": {"this_property": ["Our DFT code, r²SCAN single point with density of states (18 atoms, 324 k-points, 1,792-point k-mesh for the density of states): 98 s on 16 vCPUs (AMD EPYC)."]}}